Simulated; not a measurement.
{"formula": "Ba3Sr3Sb2N2", "space_group": "P6_3/mmc", "property": "point defect", "of": {"defect": "La on Sr's site"}, "method": {"name": "r²SCAN+rVV10 supercell at one k-point, searched from several starting structures in PBEsol, relaxed in VASP, given its energies by single points in our DFT code, corrected for its size, and set against HSE06's band edges", "program": "VASP 6.6.1 for the supercells' structures, with our DFT code for their energies, our DFT code for the band edges and the permittivity, and pydefect 0.10.1 for the correction", "known_error": "Twenty donors' levels were 0.15 eV from measured ones on average, but the seven deeper than 0.1 eV were 0.4 off and the worst 1.4; formation energies were 0.5 eV off for Schottky and Frenkel pairs, nearly all in halides, and a like calculation of neutral oxygen vacancies was 0.8 eV off. All those tests but the oxygen vacancies' had VASP's energies for the supercells, and not our DFT code's. The cells weren't relaxed again in our DFT code, which would usually change the energies only slightly."}, "notes": ["Charges from +1 to −1 were calculated, in a supercell of 60 atoms whose images lie 12.6 Å apart. There, at one mean-value k-point, away from Γ, VASP relaxed seven defect structures with PBEsol, and then, with r²SCAN+rVV10, the best at each charge that the defect held. A relaxation stops, often at its first step in the second functional, once it is predicted to gain under 4 meV more in the first or 8 meV in the second, and that gain is counted. One that runs out of steps may have up to 50 meV left. The size correction (after Kumagai and Oba) uses a static permittivity of 28 to 36 by axis.", "Only the nearest neighbours are listed, so longer bonds may be left out.", "The remaining notes are on the crystal's structure and ground state.", "Without spin–orbit coupling, a narrow gap in r²SCAN+rVV10 of a compound of Sb, Te, Hg or Tl can be too wide as well as too narrow."], "caution": "Some of these results are doubtful; see the notes after them.", "structure": {"cell": {"a": 7.428, "c": 12.553}, "sites": [["Ba", "6h", 0.8277, 0.6554, 0.25], ["Sr", "6g", 0.5, 0, 0], ["Sb", "2a", 0, 0, 0], ["Sb", "2c", "1/3", "2/3", 0.25], ["N", "4f", "1/3", "2/3", 0.6147]], "relaxed_in": "r²SCAN+rVV10", "starting_structure": "a calculated one from the Materials Project"}, "values": {"host_band_gap_eV": 1.34, "stable_charges": [1, 0], "further_charges_may_be_stable": true, "transition_levels": [{"charges": "+1/0", "above_valence_band_eV": 1.34, "below_conduction_band_eV": 0.01, "kind": "shallow donor"}], "formation_energy_with_fermi_level_at_valence_band_top_eV": {"+1": -0.65, "0": 0.69}, "formation_energy_with_fermi_level_in_mid_gap_eV": 0.02, "growth_for_these_energies": {"favours_the_defect": "most", "chemical_potentials_from_elements_at_0_K_eV": {"La": -0.91, "Sr": -0.07}, "in_equilibrium_with": ["the phases into which the crystal would decompose, in its place", "solid Ba₃SbN from the Materials Project", "solid Sr₃SbN from the Materials Project", "solid Ba₅Sb₃ from the Materials Project", "solid Ba₁₃Sr₂ from Alexandria", "solid LaN from our own calculations"]}}, "ground_state": {"method": "r²SCAN+rVV10", "program": "our DFT code", "energy_above_hull_meV_per_atom": 12, "magnetic_order": "none"}, "notes_on_the_results": {"notes": ["Aligned by the mean electrostatic potential, HSE06's valence-band top lies 0.32 eV below r²SCAN+rVV10's, and its conduction-band bottom 0.14 eV above r²SCAN+rVV10's, whose gap is 0.88 eV with the supercell's settings. These values leave out spin–orbit coupling, which narrows the ground state's gap by 0.06 eV. Unless it is said below, a deep level stays put while those edges move, so its depth changes by that edge's shift.", "The formation energies and levels are from single points in our DFT code with r²SCAN+rVV10, at the same k-point, on the structures that VASP relaxed: the perfect cell's and the defect's at a charge of +1. The elements' energies are our DFT code's too, as the chemical potentials are. The structures, the spins, the orbitals that decide which states count and the band masses are VASP's. So are r²SCAN's own gap and band edges above.", "The level (+1/0) is shallow: no deeper state of its electron was found by a search that began in PBEsol, and a hydrogen-like model with a calculated band mass of 0.46 free-electron masses binds it by under 0.01 eV.", "At a charge of +1, it has 2 N at 2.38 Å, where Sr had 2 N at 2.58 Å.", "These energies put the crystal 12 meV per atom above its competing phases of other formulas, which is within the functional's error, so it is taken as level with them, which narrows the chemical potentials' range or fixes them.", "Where La has a partly filled d or f shell, its levels are less sure, since r²SCAN misplaces such a shell. At a charge of −1 the extra electrons spread widely from each of the search's usual starting structures that settled in PBEsol, whose conduction band lies too low. So two distorted starting structures were relaxed again at a k-point where that band lies 0.37 eV higher. None gave a settled structure with those electrons localised in the gap. A DX centre isn't ruled out.", "N₂ is taken as no richer than at 1000 K and 1 bar, and all else is at 0 K. With the Fermi level less than 0.65 eV above the valence-band top its energy is below zero, so it would form until it had pushed the Fermi level back."]}, "run_times": {"this_property": ["Our DFT code, r²SCAN single point, 2 runs (20 atoms): 14 s (18 k-points) and 14 s (75 k-points) on 4 vCPUs (Intel Xeon 6975P-C).", "Our DFT code, r²SCAN single point with band energies, 2 runs (20 atoms, 75 k-points): 14 s (bands at 3 k-points) and 87 s (bands at 48 k-points) on 4 vCPUs (Intel Xeon).", "Our DFT code, HSE06 single point with band energies (20 atoms, 48 k-points, bands at 2 k-points): 4.2 min on 32 vCPUs (Intel Xeon).", "Our DFT code, r²SCAN single point with band energies (20 atoms, 48 k-points, bands at 4 k-points): 29 s on 4 vCPUs (Intel Xeon).", "Our DFT code, r²SCAN DFPT Γ-point phonons, permittivity and Born charges with their ground state (20 atoms, 75 k-points, further k-points of its own for the field's response): 6.2 min on 16 vCPUs (Intel Xeon).", "pydefect, finite-size charge corrections, 6 runs: 2 to 3 s each on 4 vCPUs (AMD EPYC), summing to 13 s.", "Our DFT code, r²SCAN+rVV10 single point, 2 runs (60 atoms, 1 k-point): 33 s and 89 s (charged cell) on 4 vCPUs (Intel Xeon).", "Our DFT code, r²SCAN+rVV10 single point with band energies (20 atoms, 48 k-points, bands at 4 k-points): 21 s on 4 vCPUs (Intel Xeon).", "Its runs, timed or not, include those on the perfect crystal, and any on an element, but not those behind its hull of competing phases."]}}